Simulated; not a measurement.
{"title": "The resistivity that dilute Pt adds to CoSi2", "method": "Plane-wave PAW DFT in our DFT code, at 570 eV with a Fermi–Dirac smearing of 0.1 eV. In a small cell of 81 sites, r²SCAN relaxed each defect from one or more shaken starts with no symmetry, and the lowest end was searched for lower electronic and magnetic states in each functional but LAK, which is run without spin, and only where r²SCAN finds no moment. A moment that gains under 0.01 eV is dropped. That form, and up to two within 0.2 eV of it, were then relaxed with their symmetry held in a large cell of 192 sites at the crystal's own lattice, which chose between them. The resistivity is that of a lone defect in the infinite metal, to all orders in the large cell's self-consistent potential (on 4×4×4 k-points), and is averaged over its equivalent sites and orientations. One at.% is one defect for each 100 of the crystal's atoms. Between the sites, a separate search in that small cell began from the host's own relaxed interstitials, with the guest in the place of a neighbouring host atom. Up to five of its lowest new ends were further starts, and were ranked in the large cell too. One is taken if it's lower by about 0.02 eV or more. At the Si site, a separate search in that small cell began with the guest in holes beside the empty site, or in the place of an unlike neighbour that had moved onto it. A few of its lowest new ends were further starts, and were ranked in the large cell too. One is taken if it's lower by about 0.02 eV or more. At the Si site, a lower form of another sort, with the guest well off that site or a host atom off its own, is given separately, as a pair. Its gain is from the final runs, while the energies of the next lowest ends are the relaxations', so the two can differ. PBEsol, RPBE and LAK take the same structure, scaled to their own volume of the crystal. It's the cold, dilute limit, with no phonons, clusters or Kondo effect, and with no spin–orbit coupling unless that is named.", "our tests": "In our r²SCAN tests on about ten symmetric defects in six good metals, a denser mesh or a smearing of 0.04 eV changed the resistivity by at most 2%, and a cell of half the size by at most 4% (or 5% for one very weak scatterer). On 28 impurities' places, about twice as many fresh starts of the same kinds found nothing lower by more than about 0.01 eV, but other kinds of start often did. The functionals' spread is no bound on the error. For about 270 defects that have a moment in a nonmagnetic host, a smearing of 0.03 eV in the final runs changed the values by a median 1.5%, but about one value in eight by over 10%. Every guest between the sites also had a separate search, which began with it in a host atom's place. That found a lower form for about one in twelve, all in compounds, and their records give that form or tell of it. About half of all the guests between the sites also had a wider search in VASP, which led to a form lower than ours for about 4% of them, so some of the rest probably have one too. Where H, B, C, N, O, F, P, S, Cl or Ar stands for a host atom, it was also searched from farther off that site. That found a lower form or pair at about one site in five, as their records say. Other guests had that search only in a few roomy hosts. About 600 of the searched sites also had a wider search in VASP, which led to a still lower form or pair at about 4% of them, so some of the rest probably have one too.", "lab check": "This method passed its lab check on elemental metals. The main method differed from the measured residual resistivities of 67 solutes and vacancies, in 12 elemental metals, by 30% on average, where our limit for passing is 35%. The 6 vacancies were off by a factor of 1.6 on average (5 too high), and the 12 solutes in cobalt by a factor of 1.6 on average (11 too low). The worst was a magnetic solute, too low by a factor of 4.9 in r²SCAN, but within a quarter in three other functionals. The main method differed from 6 less certain values, among them Ru's only two, by a factor of 2.3 on average. We found no measurement for Rh, Ir or a compound.", "host": {"formula": "CoSi2", "structure": "fluorite", "space group": "Fm-3m (225)", "a, b and c in r²SCAN, Å": [5.316, 5.316, 5.316]}, "defects": [{"defect": "Pt as an extra atom that has pushed Co off its site", "the added resistivity in the dilute limit, in µΩ·cm per at.%, as a mean over directions": {"r²SCAN": 8.77, "PBEsol": 8.92, "RPBE": 9.14, "LAK": 8.73}, "the methods' range, as % of their mean": 5, "that resistivity from the small cell, in r²SCAN": {"relaxed": 9.57, "relaxed, with spin–orbit coupling": 9.9}, "the relaxed defect, in r²SCAN": {"nearest atoms' distances from it, Å (and those of their sites in the perfect crystal)": ["4 Si at 2.47 (2.28)", "4 Si at 2.47 (2.32)", "1 Co at 2.65 (0.03)"], "largest move of a host atom, Å": 2.68, "its distance from the nearest site, which is Co's, Å": 0.03, "host atoms that moved over 1 Å": ["Co by 2.68 Å, to 2.29 Å from the nearest site, which is Si's"], "swelling of the crystal at a fixed number of sites, Å³, from the stress": 12.2, "Bader charge, e": -2.33, "host atoms' median Bader charges, e": {"Co": -1.17, "Si": 0.59}}, "search": {"starts": 2, "of which ended in this form": 1, "next lowest ends, in r²SCAN": [{"eV higher, in the large cell": 1.2, "nearest atoms": {"Si": 8, "Co": 6}, "shortest distance, Å": 2.5}]}, "doubts": ["Some of these results are doubtful; see the notes after them."], "notes_on_the_results": {"doubts": ["A host atom has moved 2.68 Å from its site, so the method is less reliable for it.", "In r²SCAN it lies 0.2 eV above two separate defects, Pt on the Co site and an extra Co atom, so it's probably only metastable against parting into those."]}}, {"defect": "Pt on the Co site", "the added resistivity in the dilute limit, in µΩ·cm per at.%, as a mean over directions": {"r²SCAN": 2.54, "PBEsol": 2.26, "RPBE": 2.43, "LAK": 2.86}, "the methods' range, as % of their mean": 24, "that resistivity from the small cell, in r²SCAN": {"relaxed": 2.76, "with the host's atoms left on their sites": 0.394, "relaxed, with spin–orbit coupling": 3.12}, "the relaxed defect, in r²SCAN": {"nearest atoms' distances from it, Å (and those of their sites in the perfect crystal)": ["8 Si at 2.45 (2.30)"], "largest move of a host atom, Å": 0.15, "swelling of the crystal at a fixed number of sites, Å³, from the stress": 9.4, "Bader charge, e": -2.43, "host atoms' median Bader charges, e": {"Co": -1.16, "Si": 0.58}}, "search": {"starts": 1}}, {"defect": "Pt on the Si site", "the added resistivity in the dilute limit, in µΩ·cm per at.%, as a mean over directions": {"r²SCAN": 28.4, "PBEsol": 27.9, "RPBE": 28.1, "LAK": 28.9}, "the methods' range, as % of their mean": 4, "that resistivity from the small cell, in r²SCAN": {"relaxed": 28.3, "with the host's atoms left on their sites": 28.3, "relaxed, with spin–orbit coupling": 28.0}, "the relaxed defect, in r²SCAN": {"nearest atoms' distances from it, Å (and those of their sites in the perfect crystal)": ["4 Co at 2.37 (2.30)", "6 Si at 2.70 (2.66)"], "largest move of a host atom, Å": 0.06, "swelling of the crystal at a fixed number of sites, Å³, from the stress": 5.8, "Bader charge, e": -0.69, "host atoms' median Bader charges, e": {"Co": -1.16, "Si": 0.58}}, "search": {"starts": 1}, "doubts": ["Some of these results are doubtful; see the notes after them."], "notes_on_the_results": {"doubts": ["In r²SCAN it's only metastable, since the same atoms are 0.09 eV lower as a pair: Pt on one of Co's sites, near Co on the Si site. But that pair is the higher in PBEsol and RPBE."]}}], "lower pairs": [{"defect": "Pt on one of Co's sites, near Co on the Si site", "the added resistivity in the dilute limit, in µΩ·cm per at.%, as a mean over directions": {"r²SCAN": 22.2, "PBEsol": 25.7, "RPBE": 24.1}, "its energy less that of Pt on the Si site, which has the same atoms, eV": {"r²SCAN": -0.09, "PBEsol": 0.36, "RPBE": 0.17}, "that resistivity from the small cell, in r²SCAN": {"relaxed": 22.1, "relaxed, with spin–orbit coupling": 22.3}, "the cell's moment, μB": {"r²SCAN": 2.2, "PBEsol": 1.22, "RPBE": 1.66}, "the relaxed defect, in r²SCAN": {"nearest atoms' distances from it, Å (and those of their sites in the perfect crystal)": ["1 Si at 2.42 (2.29)", "1 Co at 2.44 (0.01)", "3 Si at 2.45 (2.30)", "3 Si at 2.45 (2.31)"], "largest move of a host atom, Å": 2.43, "distance from the site's middle, Å": 2.31, "its distance from the nearest site, which is Co's, Å": 0.01, "host atoms that moved over 1 Å": ["Co by 2.43 Å, to 0.13 Å from the nearest site, which is Si's"], "swelling of the crystal at a fixed number of sites, Å³, from the stress": 9.6, "Bader charge, e": -2.26, "host atoms' median Bader charges, e": {"Co": -1.16, "Si": 0.58}}, "search": {"starts": 2, "of which ended in this form": 1, "next lowest ends, in r²SCAN": [{"eV higher, in the large cell": 0.08, "nearest atoms": {"Co": 4, "Si": 6}, "shortest distance, Å": 2.37}]}, "doubts": ["Some of these results are doubtful; see the notes after them."], "notes_on_the_results": {"doubts": ["In r²SCAN the pair is hardly bound, if at all, as its energy is +0.01 eV against two separate defects, Pt on the Co site and Co on the Si site."]}}], "where it sits": {"about": "Each place's energy over the lowest one's, in eV, with any host atom that it replaces returned to the crystal. Vibrations are left out, and this doesn't say how much dissolves. Those of the lower pairs that have a displaced host atom are left out of all this, and can be the lowest near a bound. The energies depend on the host's chemical potentials, and are given at the two outer bounds, where one of its own point defects costs nothing. A compound that forms a second phase first can stop an eV or more short of either. A functional is left out if those defects lack it, or if in it they would form by themselves. A place that is lowest at both bounds is lowest at any composition, and otherwise these don't settle it.", "at the bound that is rich in Co": {"as an extra atom that has pushed Co off its site": {"r²SCAN": 0.23, "PBEsol": 0.21, "RPBE": 0.2}, "on the Co site": {"r²SCAN": 0.0, "PBEsol": 0.0, "RPBE": 0.0}, "on the Si site": {"r²SCAN": 1.47, "PBEsol": 1.5, "RPBE": 1.2}}, "at the bound that is rich in Si": {"as an extra atom that has pushed Co off its site": {"r²SCAN": 1.17, "PBEsol": 1.06, "RPBE": 1.11}, "on the Co site": {"r²SCAN": 0.0, "PBEsol": 0.0, "RPBE": 0.0}, "on the Si site": {"r²SCAN": 2.87, "PBEsol": 2.78, "RPBE": 2.55}}, "halfway between those": {"as an extra atom that has pushed Co off its site": {"r²SCAN": 0.7, "PBEsol": 0.63, "RPBE": 0.65}, "on the Co site": {"r²SCAN": 0.0, "PBEsol": 0.0, "RPBE": 0.0}, "on the Si site": {"r²SCAN": 2.17, "PBEsol": 2.14, "RPBE": 1.87}}}, "series": ["The resistivity of Pt between the sites in conductors for wiring", "The resistivity of foreign atoms between the sites of CoSi2", "The resistivity of Pt in place of an atom in conductors for wiring", "The resistivity of foreign atoms on the Co site of CoSi2", "The resistivity of foreign atoms on the Si site of CoSi2", "The resistivity of Pt paired with a vacancy or a displaced atom in conductors for wiring"], "structures, in r²SCAN": {"crystal": {"primitive vectors, Å": [[0.0, 2.658, 2.658], [2.658, 0.0, 2.658], [2.658, 2.658, 0.0]], "atoms, Å": ["Co 0 0 0", "Si 1.329 1.329 1.329", "Si 3.987 3.987 3.987"], "supercell, in primitive vectors": [[4, 0, 0], [0, 4, 0], [0, 0, 4]]}, "Pt as an extra atom that has pushed Co off its site": {"place in the crystal, Å": [2.658, 2.658, 0.035], "nearest atoms, from there": ["Pt 0 0 0", "Si -1.469 -1.469 1.327", "Si 1.469 1.469 1.327", "Si -1.469 1.469 1.327", "Si 1.469 -1.469 1.327", "Si -1.413 1.413 -1.455", "Si 1.413 -1.413 -1.455", "Si -1.413 -1.413 -1.455", "Si 1.413 1.413 -1.455", "Co 0 0 2.646", "Co 0 -2.593 2.644", "Co 2.593 0 2.644", "Co -2.593 0 2.644", "Co 0 2.593 2.644", "Co -2.691 -2.691 -0.057", "Co 2.691 2.691 -0.057", "Co -2.671 0 -2.711", "Co 0 2.671 -2.711", "Co -2.691 2.691 -0.057", "Co 0 -2.671 -2.711", "Co 2.671 0 -2.711", "Co 2.691 -2.691 -0.057"]}, "Pt on the Co site": {"place in the crystal, Å": [0.0, 0.0, 0.0], "nearest atoms, from there": ["Pt 0 0 0", "Si 1.417 1.417 1.417", "Si -1.417 -1.417 1.417", "Si -1.417 1.417 -1.417", "Si -1.417 1.417 1.417", "Si 1.417 -1.417 -1.417", "Si 1.417 -1.417 1.417", "Si 1.417 1.417 -1.417", "Si -1.417 -1.417 -1.417", "Co 2.675 2.675 0", "Co -2.675 -2.675 0", "Co 2.675 0 2.675", "Co 0 -2.675 2.675", "Co -2.675 0 -2.675", "Co 0 2.675 -2.675", "Co 0 2.675 2.675", "Co -2.675 0 2.675", "Co -2.675 2.675 0", "Co 0 -2.675 -2.675", "Co 2.675 0 -2.675", "Co 2.675 -2.675 0"]}, "Pt on the Si site": {"place in the crystal, Å": [1.329, 1.329, 1.329], "nearest atoms, from there": ["Pt 0 0 0", "Co -1.366 -1.366 -1.366", "Co 1.366 1.366 -1.366", "Co 1.366 -1.366 1.366", "Co -1.366 1.366 1.366", "Si 0 0 2.696", "Si 0 2.696 0", "Si -2.696 0 0", "Si 2.696 0 0", "Si 0 -2.696 0", "Si 0 0 -2.696", "Si 2.683 2.683 -0.007", "Si -2.683 -2.683 -0.007", "Si 2.683 -0.007 2.683", "Si 0.007 -2.683 2.683", "Si -2.683 -0.007 -2.683", "Si 0.007 2.683 -2.683", "Si -0.007 2.683 2.683", "Si -2.683 0.007 2.683", "Si -2.683 2.683 0.007", "Si -0.007 -2.683 -2.683", "Si 2.683 0.007 -2.683", "Si 2.683 -2.683 0.007"]}, "Pt on one of Co's sites, near Co on the Si site": {"place of the site that lost its atom, Å": [1.329, 1.329, 1.329], "nearest atoms, from there": ["Co 0.076 0.076 0.076", "Co 1.332 1.332 -1.312", "Co 1.332 -1.312 1.332", "Co -1.312 1.332 1.332", "Pt -1.335 -1.335 -1.335", "Si 0.003 0.003 2.692", "Si 0.003 2.692 0.003", "Si 2.692 0.003 0.003", "Si -2.752 0.08 0.08", "Si 0.08 -2.752 0.08", "Si 0.08 0.08 -2.752", "Si 0.002 -2.662 2.679", "Si 0.002 2.679 -2.662", "Si -2.662 0.002 2.679", "Si -2.662 2.679 0.002", "Si 2.679 0.002 -2.662", "Si 2.679 -2.662 0.002", "Si 2.673 2.673 0.008", "Si 2.673 0.008 2.673", "Si 0.008 2.673 2.673", "Si -2.749 -2.749 0.084", "Si -2.749 0.084 -2.749", "Si 0.084 -2.749 -2.749", "Si -2.734 -2.734 -2.734"]}}, "run_times": ["r²SCAN relaxation of the perfect crystal in our DFT code (3 atoms): 4 s on 8 vCPUs (AMD EPYC).", "r²SCAN relaxations from several starts, without symmetry, in our DFT code, 5 runs (81 to 82 atoms): 276 to 1,912 s each on 16 vCPUs (AMD EPYC, Intel Xeon, Intel Xeon 6975P-C).", "r²SCAN relaxation in our DFT code, 5 runs (192 to 193 atoms): 35 to 387 s each on 16 vCPUs (AMD EPYC, Intel Xeon 6975P-C).", "r²SCAN search for lower electronic states in our DFT code, 4 runs (81 to 82 atoms): 151 to 503 s each on 16 vCPUs (AMD EPYC, Intel Xeon 6975P-C).", "PBEsol stresses of the perfect crystal, for its volume, in our DFT code (3 atoms): 7 s on 8 vCPUs (AMD EPYC).", "PBEsol search for lower electronic states in our DFT code, 4 runs (81 to 82 atoms): 79 to 241 s each on 16 vCPUs (AMD EPYC, Intel Xeon, Intel Xeon 6975P-C).", "RPBE stresses of the perfect crystal, for its volume, in our DFT code (3 atoms): 8 s on 8 vCPUs (AMD EPYC).", "RPBE search for lower electronic states in our DFT code, 4 runs (81 to 82 atoms): 83 to 225 s each on 16 vCPUs (AMD EPYC, Intel Xeon 6975P-C).", "r²SCAN residual resistivity in our DFT code, 9 runs (81 to 193 atoms): 38 to 1,078 s each on 16 vCPUs (AMD EPYC, Intel Xeon, Intel Xeon Platinum 8259CL).", "PBEsol residual resistivity in our DFT code, 3 runs (192 to 193 atoms): 121 to 283 s each on 16 vCPUs (AMD EPYC).", "RPBE residual resistivity in our DFT code, 3 runs (192 to 193 atoms): 110 to 530 s each on 16 vCPUs (AMD EPYC, Intel Xeon 6975P-C).", "LAK stresses of the perfect crystal, for its volume, in our DFT code (3 atoms): 12 s on 8 vCPUs (AMD EPYC).", "LAK residual resistivity in our DFT code, 3 runs (192 to 193 atoms): 132 to 494 s each on 16 vCPUs (AMD EPYC, Intel Xeon 6975P-C).", "r²SCAN+SOC residual resistivity in our DFT code, 3 runs (81 to 82 atoms): 227 to 674 s each on 16 vCPUs (AMD EPYC, AMD EPYC 9755).", "r²SCAN single point on the perfect supercell in our DFT code, 2 runs (81 to 192 atoms): 10 to 18 s each on 16 vCPUs (AMD EPYC).", "PBEsol single point on the perfect supercell in our DFT code (192 atoms): 19 s on 16 vCPUs (AMD EPYC).", "RPBE single point on the perfect supercell in our DFT code (192 atoms): 17 s on 16 vCPUs (AMD EPYC).", "r²SCAN stresses of the perfect crystal, for its volume, in our DFT code (3 atoms): 13 s on 8 vCPUs (AMD EPYC).", "r²SCAN residual resistivity in our DFT code, in which at least one calculation stopped for want of memory: 692 s on 16 vCPUs (AMD EPYC).", "r²SCAN residual resistivity in our DFT code (192 atoms): 45 s on one H100.", "PBEsol residual resistivity in our DFT code, in which at least one calculation stopped for want of memory: 398 s on 16 vCPUs (Intel Xeon).", "PBEsol residual resistivity in our DFT code (192 atoms): 38 s on one H100.", "RPBE residual resistivity in our DFT code, in which at least one calculation stopped for want of memory: 331 s on 16 vCPUs (AMD EPYC).", "RPBE residual resistivity in our DFT code (192 atoms): 36 s on one H100.", "r²SCAN+SOC residual resistivity in our DFT code, in which at least one calculation stopped for want of memory: 163 s on 16 vCPUs (Intel Xeon).", "r²SCAN+SOC residual resistivity in our DFT code (81 atoms): 55 s on one H100."]}